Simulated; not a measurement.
{"formula": "Tl2MnUSe4", "space_group": "P2/m", "property": "relaxed structure and formation energy", "method": {"name": "r²SCAN+rVV10", "program": "dft", "known_error": "On compounds of Pa to Cm in our tests, with or without rVV10, it missed over 50 measured formation enthalpies by 0.07 to 0.08 eV per atom and 147 volumes by 2.2% on average. Its competing phases and elements may have used any of our builds. Put on one zero, their energies agreed within 0.13 meV per atom in nine of ten, but about one magnetic run in fifty ended in another state."}, "notes": ["A learned potential took the relaxation's first steps, and DFT finished it. No distortion of lower symmetry was looked for, except any that an order of spins or orbitals brings, so the crystal may be unstable against one.", "The values with spin–orbit coupling rest on a further run, with no atom moved and the spins started along c. All the others leave it out. With Pa to Cm we haven't tested the coupling's effect on the formation energy against measurement, and it can differ much between functionals and between programs.", "The hull is built from a list of measured and predicted phases of these elements, in the same method. Most of those were relaxed by a learned potential and then loosely by DFT, which in a few left the potential's cell as it was.", "In our tests the cohesive energies of 22 transition metals missed by 0.4 eV per atom on average, and a compound carries its elements' errors in proportion.", "In our tests the cohesive energies of Th to Cm missed by up to 1 eV per atom.", "Without spin–orbit coupling, which lowers free atoms of Tl, Pb, Bi and Po, the cohesive energy is too high.", "The states at the Fermi level are averaged over about 0.1 eV.", "A label such as Tl1 counts that element's sites, in the structure's order.", "Our list of phases has no other structure of this formula, so none was compared.", "A partly filled 5f shell has several states in r²SCAN, and a calculation can end in one that is up to 0.1 eV per atom above the lowest, with another gap and another ranking of the magnetic orders.", "The moments on uranium are the spins alone, without the orbital moment, which opposes the spin and is usually as large or larger. The real moments on uranium, and their order, may be quite different, or they may vanish.", "Uranium has no stable isotope, so this crystal is radioactive.", "Without a U, r²SCAN+rVV10 can turn an insulating sulfide or selenide with moments into a metal, as r²SCAN did GaV₄S₈ in our tests, though most such metals had no gap in HSE06 either.", "r²SCAN+rVV10 can give a metal moments that are too large, or that the real one lacks, and can choose the wrong order."], "caution": "Some of these results are doubtful; see the notes after them.", "structure": {"cell": {"a": 6.816, "b": 4.092, "c": 7.832, "beta": 90.54}, "sites": [["Tl", "1a", 0, 0, 0], ["Tl", "1e", 0.5, 0.5, 0], ["Mn", "1c", 0, 0, 0.5], ["U", "1h", 0.5, 0.5, 0.5], ["Se", "2m", 0.3307, 0, 0.7026], ["Se", "2n", 0.1526, 0.5, 0.3055]], "relaxed_in": "r²SCAN+rVV10", "before_relaxation": {"source": "a calculated one from the Alexandria database", "space_group": "P2/m", "cell": {"a": 6.824, "b": 4.068, "c": 8.001, "beta": 90.6}, "sites": [["Tl", "1a", 0, 0, 0], ["Tl", "1e", 0.5, 0.5, 0], ["Mn", "1c", 0, 0, 0.5], ["U", "1h", 0.5, 0.5, 0.5], ["Se", "2m", 0.3293, 0, 0.6994], ["Se", "2n", 0.1527, 0.5, 0.311]]}}, "values": {"formation_energy_eV_per_atom": -0.953, "energy_above_hull_meV_per_atom": 53, "cohesive_energy_eV_per_atom": 4.08, "band_gap_eV": 0.0, "states_at_fermi_level_per_eV_per_atom": 0.22, "unenhanced_sommerfeld_coefficient_mJ_per_K2_per_mol_of_atoms": 0.52, "density_g_per_cm3": 7.74, "volume_Å3_per_atom": 27.31, "magnetic_order": "antiferromagnetic", "kind_of_order_is_decided_in_this_method": false, "net_moment_μB_per_formula_unit": 0.0, "formation_energy_with_spin_orbit_eV_per_atom": -0.922, "band_gap_with_spin_orbit_eV": 0.0, "states_at_fermi_level_with_spin_orbit_per_eV_per_atom": 0.26, "dimensions_of_bonding": 3, "is_polar": false, "nearest_neighbours_Å": {"Mn–Se": 2.74, "U–Se": 2.8, "Tl–Se": 3.26}, "neighbours": {"Tl1": "6 Se (2 at 3.26 and 4 at 3.31 Å)", "Tl2": "6 Se (4 at 3.30 and 2 at 3.38 Å) [TlSe₆ octahedron, angles 75 to 105°]", "Mn": "6 Se (2 at 2.74 and 4 at 2.76 Å) [MnSe₆ octahedron, angles 84 to 96°]", "U": "6 Se (2 at 2.80 and 4 at 2.84 Å) [USe₆ octahedron]", "Se1": "1 Mn at 2.74 Å, 2 U at 2.84 Å and 3 Tl (1 at 3.26 and 2 at 3.30 Å)", "Se2": "2 Mn at 2.76 Å, 1 U at 2.80 Å and 3 Tl (2 at 3.31 and 1 at 3.38 Å)"}, "shortest_distances_of_other_pairs_Å": {"Tl–Mn": 3.92, "Tl–U": 3.92, "Tl–Tl": 3.98, "Mn–U": 3.98}, "lowest_mixture_of_other_formulas": [{"formula": "Tl2USe3", "space_group": "Fddd", "share_of_atoms": 0.75, "formation_energy_eV_per_atom": -1.031, "structure_is_from": "Alexandria"}, {"formula": "MnSe", "space_group": "P6_3/mmc", "share_of_atoms": 0.25, "formation_energy_eV_per_atom": -0.93, "structure_is_from": "the Materials Project"}], "energy_above_that_mixture_meV_per_atom": 53}, "notes_on_the_results": {"notes": ["Through its 6 Se, Tl1 shares faces with 2 Mn, edges with 6 Tl, and corners with 4 Mn and 8 U. Through its 6 Se, Tl2 shares faces with 2 U, edges with 6 Tl, and corners with 8 Mn and 4 U. Through its 6 Se, Mn shares faces with 2 Tl, edges with 2 Mn and 4 U, and corners with 12 Tl. Through its 6 Se, U shares faces with 2 Tl, edges with 4 Mn and 2 U, and corners with 12 Tl.", "The formation energy is relative to hcp Tl, antiferromagnetic δ-Mn (lower in r²SCAN+rVV10 than its usual form), α-U and trigonal Se.", "The magnetic order is undecided, since the lowest states are too close to rank with confidence.", "Its electrons could fill whole bands, but these overlap the next by at least 0.70 eV. r²SCAN puts the filled 5f levels of uranium too high and the empty ones too low, which can close a gap."]}, "run_times": {"relaxation_and_ground_state": ["The learned potential PET-OMat, first guess at the structure, which DFT may not use (8 atoms): 7 s on 4 vCPUs (AMD EPYC).", "r²SCAN+rVV10 single point (8 atoms, 48 k-points, spin-polarised): 39 s on 4 vCPUs (Intel Xeon).", "r²SCAN+rVV10 single point, 14 runs (spin-polarised, light settings): from 13 s (8 atoms, 224 k-points) to 2.3 min (16 atoms, 108 k-points) on 16 vCPUs (Intel Xeon), summing to 9.6 min.", "r²SCAN+rVV10 relaxation, 3 runs (spin-polarised): from 3.6 min (8 atoms, 384 k-points, 4 steps) to 5.0 min (8 atoms, 192 k-points, 10 steps) on 16 vCPUs (Intel Xeon), summing to 13 min.", "r²SCAN+rVV10 relaxation, 2 runs (16 atoms, spin-polarised): 11 min (192 k-points, 2 steps) and 18 min (45 k-points, 9 steps) on 32 vCPUs.", "r²SCAN+rVV10 relaxation, with its SCF unconverged, 2 runs (16 atoms, spin-polarised): 1.8 min (45 k-points) and 15 min (192 k-points) on 16 vCPUs.", "r²SCAN+rVV10 single point with band energies, 3 runs (16 atoms, 192 k-points, spin-polarised): from 66 s (bands at 21 k-points) to 2.5 min (bands at 168 k-points) on 16 vCPUs (Intel Xeon), summing to 4.9 min.", "r²SCAN+rVV10 single point with density of states (16 atoms, 70 k-points, 560-point k-mesh for the density of states, spin-polarised): 61 s on 16 vCPUs (Intel Xeon).", "r²SCAN+rVV10+SOC single point with density of states (16 atoms, 70 k-points, 560-point k-mesh for the density of states): 16 min on 16 vCPUs (Intel Xeon).", "Together these used 32 vCPU-hours."]}}